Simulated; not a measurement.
{"formula": "Mg3AgGa2", "space_group": "P4/mmm", "property": "orbital make-up of the electronic states", "method": {"name": "r²SCAN, with Löwdin's projections of the states", "program": "our DFT code", "known_error": "In our tests on 61 crystals, our DFT code and VASP agreed within 0.05 eV on a centre and 1 point on a share nine times in ten, but another choice of orbitals often changes a share by 10 to 60% of itself, and typically moves a centre by 0.1 eV, or by 0.3 for an early metal's d and 0.7 for a metal's p."}, "notes": ["Our DFT code projects the states on free atoms' orbitals, made orthogonal by Löwdin's method, and our own script averages over energy, so counts and shares are approximate.", "A shell's centre is the mean energy of the middle 80% of its filled states, over all its element's atoms, and its marks are the means around their 10% and 90% points. Its count includes its share of the bonds, so a formally empty shell has one too.", "Energies are from the Fermi level, and states are counted down to −12 eV, or −17 for Ga 4s and Ga 4p. A shell may have gaps between its marks, so its centre is a mean and needn't be a level. Weight in a distant band can pull a mark far out, and the centre too.", "Densities of states are of both spins, and are converged to about 5%, except beside narrow peaks and in dips. Those at the Fermi level are averaged over about 0.1 eV, so beside a steep edge they take in its tail.", "The rest of the states lies in shells that aren't named, such as most elements' outer s, or in no orbital, as between the atoms. Most metals' empty p shells aren't projected on, so their neighbours' counts and shares take in part of that weight."], "values": {"filled_shells": {"Ag 4d": {"electrons_per_atom": 9.9, "centre_eV": -5.54, "lower_mark_eV": -6.1, "upper_mark_eV": -4.9}, "Ga 4s": {"electrons_per_atom": 1.6, "centre_eV": -5.97, "lower_mark_eV": -8.8, "upper_mark_eV": -1.5}, "Ga 4p": {"electrons_per_atom": 2.9, "centre_eV": -2.98, "lower_mark_eV": -6.9, "upper_mark_eV": -0.6}}, "states_at_the_fermi_level_per_eV_per_atom": 0.29, "mean_states_per_eV_per_atom_in_ranges_from_the_fermi_level": {"−1.5 to 0 eV": 0.31, "−0.3 to 0 eV": 0.32, "0 to 0.3 eV": 0.28, "0 to 1.5 eV": 0.32}, "shares_at_the_fermi_level_percent": {"Ga 4p": 48, "Ga 4s": 12, "Ag 4d": 2, "the rest": 38}, "states_at_the_fermi_level_per_eV_per_atom_of_its_element": {"Ag 4d": 0.03, "Ga 4s": 0.11, "Ga 4p": 0.43}}, "structure": {"cell": {"a": 3.339, "c": 9.928}, "sites": [["Mg", "1a", 0, 0, 0], ["Mg", "2g", 0, 0, 0.337], ["Ag", "1d", 0.5, 0.5, 0.5], ["Ga", "2h", 0.5, 0.5, 0.1697]], "relaxed_in": "r²SCAN", "starting_structure": "a calculated one from the Alexandria database"}, "ground_state": {"method": "r²SCAN", "program": "our DFT code", "energy_above_hull_meV_per_atom": 42, "magnetic_order": "none"}, "notes_on_the_results": {"notes": ["Within 1.5 eV of the Fermi level the density of states, per eV and atom and averaged over about 0.1 eV, is highest (0.35) at +1.15 eV. Within 1.5 eV of the Fermi level it is lowest (0.27) at +0.20 eV."]}, "run_times": {"this_property": ["Our DFT code, r²SCAN single point with density of states (6 atoms, 484 k-points, 2,800-point k-mesh for the density of states): 22 s on 4 vCPUs (AMD EPYC)."]}}